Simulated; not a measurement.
{"formula": "HfPd3Pt4", "space_group": "Immm", "property": "plasma frequency and Fermi velocity", "method": {"name": "r²SCAN", "program": "The DFT code and BoltzTraP2 26.3.1", "known_error": "In our tests on 28 metals, its plasma frequencies missed the measured ones by 13% in the median and were mostly too high, most of all in the magnets Fe and FeSn, at 1.7 and 2.6 times the measured."}, "notes": ["BoltzTraP2 interpolated the bands from 14700 irreducible k-points. The sums over the Fermi surface are at 300 K, without spin–orbit coupling. The plasma frequency is Drude's, unscreened. All electrons are taken to have one mean free path λ, which isn't calculated. Correlations that make electrons heavier are left out."], "values": {"plasma_frequency_eV": 4.44, "rms_fermi_velocity_1e5_m_per_s": 4.45, "resistivity_times_mean_free_path_1e-16_ohm_m2": 13.2, "lowest_plasma_frequency_eV": 3.14, "highest_plasma_frequency_eV": 5.05, "resistivity_times_mean_free_path_along_best_axis_1e-16_ohm_m2": 10.2, "resistivity_times_mean_free_path_along_worst_axis_1e-16_ohm_m2": 22.3}, "structure": {"cell": {"a": 3.925, "b": 3.958, "c": 16.009}, "sites": [["Hf", "2a", 0, 0, 0], ["Pd", "2c", 0.5, 0.5, 0], ["Pd", "4j", 0.5, 0, 0.1235], ["Pt", "4i", 0, 0, 0.2538], ["Pt", "4j", 0.5, 0, 0.3773]], "relaxed_in": "r²SCAN", "starting_structure": "a calculated one from the Alexandria database"}, "ground_state": {"method": "r²SCAN", "program": "dft", "energy_above_hull_meV_per_atom": 51, "magnetic_order": "none"}, "notes_on_the_results": {"notes": ["The plasma frequency is 5.05 eV along a, 4.88 along b and 3.14 along c, with a root mean square of 4.44. On their own k-mesh, these sums have 0.59 states per eV and atom at the Fermi level.", "The resistivity times λ is 10.2 × 10⁻¹⁶ Ω m² along a, 11.8 along b and 22.3 along c, with a harmonic mean of 13.2."]}, "run_times": {"this_property": ["r²SCAN single point with band energies (8 atoms, 392 k-points, bands at 110 k-points): 38 s on 4 vCPUs (Intel Xeon).", "r²SCAN single point with band energies, 28 runs (8 atoms, 392 k-points): from 15 s (bands at 320 k-points) to 44 s (bands at 1,050 k-points) on 16 vCPUs (Intel Xeon), summing to 13 min.", "BoltzTraP2, band interpolation and Boltzmann transport, 4 runs (8 atoms, 10 bands): from 6 s (110 irreducible k-points) to 21 s (1,903 irreducible k-points) on 4 vCPUs (Intel Xeon), summing to 43 s.", "BoltzTraP2, band interpolation and Boltzmann transport, 2 runs (8 atoms, 10 bands): 83 s (5,117 irreducible k-points) and 12 min (14,700 irreducible k-points) on 32 vCPUs (AMD EPYC).", "Together these used 11 vCPU-hours."]}}